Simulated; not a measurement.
{"material": "amorphous Ta₅₄Lu₃₅Al₁₁ oxide", "nominal_atomic_percent": {"Al": 3.62, "Lu": 11.51, "O": 67.11, "Ta": 17.76}, "how_its_cells_were_made": "The learned potential PET-MAD-S 1.6 cooled 6 melts of about 101 atoms (starting temperature 4200 to 4500 K) at 93 to 99 K/ps, with its pressure corrected to DFT's, to 45% of their starting temperature, and then to 300 K in a few ps. VASP, in r²SCAN+rVV10 without spin, then relaxed each glass's atoms and volume at 0 K. Springs kept the hot anions from pairing. So fast a quench leaves more disorder than a real glass has, and the composition may really crystallise or unmix.", "cell": "Number 2 of 6. One cell's values scatter about the glass's.", "atoms_in_the_cell": {"Al": 3, "Lu": 11, "O": 66, "Ta": 18}, "structure": {"method": "A learned potential's quench, last relaxed in r²SCAN+rVV10 by our DFT code.", "cubic_cell_side_angstrom": 10.981, "positions_angstrom": {"Al": [[2.26, 1.21, 9.76], [8.95, 0.96, 3.08], [6.38, 10.33, 2.8]], "Lu": [[1.49, 4.04, 9.41], [10.09, 2.62, 0.09], [9.91, 6.17, 0.31], [0.45, 1.81, 4.1], [4.8, 4.25, 10.23], [4.3, 1.96, 7.46], [4.28, 9.65, 5.78], [7.26, 2.16, 5.12], [7.77, 8.39, 9.97], [4.89, 5.26, 6.42], [9.98, 3.5, 6.83]], "O": [[6.05, 8.6, 0.35], [8.81, 4.33, 0.82], [7.27, 10.48, 9.43], [10.47, 5.72, 2.57], [8.6, 7.08, 4.38], [2.17, 0.64, 3.23], [4.91, 6.35, 0.15], [7.86, 3.42, 6.84], [3.19, 9.04, 7.53], [1.46, 9.35, 1.58], [8.51, 8.91, 7.83], [6.91, 2.98, 2.99], [2.83, 6.27, 6.18], [7.89, 2.04, 10.37], [4.47, 10.98, 10.02], [3.91, 5.25, 4.13], [2.62, 5.02, 1.54], [6.6, 9.25, 5.74], [6.68, 6.45, 6.27], [3.2, 3.59, 6.32], [10.96, 10.06, 7.71], [1.66, 10.64, 10.29], [0.92, 8.01, 8.98], [10.02, 9.06, 10.67], [10.91, 8.33, 3.66], [5.19, 1.53, 5.44], [0.76, 2.1, 9.9], [6.48, 0.04, 1.19], [7.92, 0.66, 6.69], [9.44, 6.92, 9.21], [0.89, 4.52, 7.43], [6.02, 4.04, 5.07], [10.64, 4.93, 5.3], [0.32, 2.77, 2.07], [6.23, 6.21, 3.39], [6.01, 4.73, 1.49], [4.71, 7.67, 5.02], [2.96, 5.5, 9.87], [1.57, 3.67, 4.05], [2.52, 0.8, 8.08], [5.35, 4.06, 8.09], [0.4, 1.91, 6.45], [6.15, 1.77, 8.65], [5.59, 2.45, 0.32], [2.52, 8.89, 4.29], [2.95, 0.51, 5.71], [5.79, 8.32, 8.68], [9.36, 2.11, 4.41], [1.48, 6.18, 4.04], [0.35, 4.53, 0.22], [9.41, 3.44, 8.91], [3.28, 2.72, 9.61], [3.17, 8.36, 10.37], [4.78, 10.65, 3.54], [8.69, 1.83, 1.61], [6.52, 8.57, 2.93], [5.2, 10.62, 7.53], [6.96, 4.46, 10.04], [7.53, 0.25, 3.73], [1.07, 7.1, 0.47], [7.92, 6.94, 0.77], [10.48, 0.09, 2.85], [0.61, 10.65, 5.11], [4.2, 2.77, 3.09], [3.77, 7.34, 2.2], [10.64, 7.38, 6.29]], "Ta": [[1.82, 4.77, 5.76], [6.18, 0.75, 10.5], [1.15, 0.24, 6.82], [10.4, 6.67, 4.42], [10.33, 8.14, 7.97], [0.98, 9.87, 3.28], [5.41, 4.31, 3.33], [6.78, 7.51, 4.81], [3.0, 6.66, 0.38], [7.13, 10.23, 7.41], [7.34, 3.22, 1.09], [4.26, 9.27, 9.01], [7.43, 3.24, 8.72], [0.97, 4.5, 2.31], [3.2, 7.11, 3.98], [0.9, 9.01, 10.69], [3.84, 1.19, 4.05], [6.2, 7.15, 1.45]]}}, "density": {"method": "The volume that VASP's r²SCAN+rVV10 gave after the learned potential's quench.", "known_error": "It was 4% from the measured density (root mean square) in 45 oxide glasses and dense films.", "g_per_cm3": 7.92}, "thermal_conductivity": {"method": "Calculated by the harmonic theory of Allen and Feldman, in r²SCAN+rVV10 without spin, by our plane-wave PAW DFT code. That relaxed the cell's atoms again at its volume, to 0.003 eV/Å, and found its force constants by perturbation theory, at 500 eV and Γ. They were interpolated to 4×4×4 wavevectors, with the long-ranged forces of the Born charges. A mode's diffusivity sums its couplings to the others by the heat flux, and we gave that sum's delta function a Gaussian's standard deviation of 1.1 meV, which is four spacings of the lower half of the modes. The modes have Bose–Einstein statistics, and the structure is frozen at every temperature. Anharmonicity, the long free paths of sound waves, any electrons' heat and a film's interfaces are left out.", "known_error": "It usually reads low, and it failed its check on films. For about 55 bulk oxide glasses at room temperature, it gave a median 0.8 of the measured value, and 0.65 to 1.1 for eight in ten. About a quarter of those were measured as diffusivities, which we multiplied by our own heat capacities. For 19 oxide and nitride films the median was 0.8 too, but that range was 0.5 to 1.6, and it predicted the changes between one laboratory's films no better than assuming none. In–Zn and In–Ga–Zn oxides read 0.45 to 0.75, and no oxide of Hf or Zr could be checked. Other temperatures are nearly unchecked, and the cold values can be much lower still, as Si₃N₄'s was at 100 K.", "cautions": ["Some of these results are doubtful; see the notes after them."], "at_300_k_w_per_m_k": 0.686, "along_x_y_and_z_at_300_k_w_per_m_k": [0.702, 0.651, 0.705], "by_temperature_w_per_m_k": {"100 K": 0.359, "150 K": 0.482, "200 K": 0.572, "250 K": 0.638, "300 K": 0.686, "400 K": 0.747, "500 K": 0.782, "600 K": 0.804}, "notes_on_the_results": {"cautions": ["In this cell, some interpolated modes away from Γ are imaginary, and are left out."]}}, "dielectric_response": {"method": "Perturbation theory in r²SCAN+rVV10 by our DFT code, on a shifted 2×2×2 mesh, with the ions' part from the harmonic modes at Γ. One soft mode can dominate that part in a cell.", "known_error": "These weren't themselves checked against measurements. In 356 oxide cells both constants were a median 2% above those of a method in VASP, whose static constant erred by about 25% against measured oxides. That one was 1.6 to 1.8 times too high for five of nine films with much La or Zr, and only 0.4 to 0.6 of the four highest measured constants, those of Nb₂O₅, SrTa₂O₆, LaLuO₃ and a bismuth borate.", "electronic_dielectric_constant": 4.02, "static_dielectric_constant": 17.6, "mean_born_charges_e": {"Al": 3.16, "Lu": 3.78, "O": -2.36, "Ta": 5.82}}, "run_times": ["r²SCAN+rVV10 relaxation, perturbation theory with a field and Allen–Feldman sums in our DFT code (98 atoms): 585 s on 16 vCPUs (AMD EPYC)."]}